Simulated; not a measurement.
{"formula": "Nd(NO3)(SO4)·3H2O", "space_group": "P2_1/m", "property": "band gap", "method": {"name": "HSE06, without phonons or spin–orbit coupling", "program": "our DFT code"}, "notes": ["The nitrate ion also absorbs light near 4.1 eV, by an excitation within the ion, which a band gap leaves out (in water at 303 nm: Holliman et al., 2017, Sci. Rep. 7, 11105).", "Real 4f levels can lie within the gap, and absorb light below it.", "Coordinates of k are in the reciprocal axes of the conventional cell.", "The remaining notes are on the crystal's structure and ground state.", "Nd is calculated as trivalent, with its 4f electrons held in the core, so their moment and levels are left out. Its PAW file is pslibrary's, regenerated with an added f projector that was set by agreement with VASP."], "values": {"band_gap_eV": 5.28, "gap_type": "indirect, but nearly direct", "valence_top_at": "zone-boundary point k = (0.5, 0, −0.5)", "conduction_bottom_at": "Γ", "least_direct_gap_eV": 5.3, "least_direct_gap_at": "Γ"}, "structure": {"cell": {"a": 6.087, "b": 6.979, "c": 8.878, "beta": 93.68}, "sites": [["N", "2e", 0.1768, 0.25, 0.0234], ["H", "4f", 0.0264, 0.0516, 0.2737], ["H", "4f", 0.1027, 0.5844, 0.4058], ["H", "4f", 0.2755, 0.6366, 0.0561], ["Nd", "2e", 0.3487, 0.25, 0.7121], ["S", "2e", 0.4991, 0.25, 0.3807], ["O", "2e", 0.0778, 0.25, 0.1399], ["O", "2e", 0.2764, 0.25, 0.4403], ["O", "2e", 0.6555, 0.25, 0.5176], ["O", "2e", 0.6819, 0.25, 0.8851], ["O", "4f", 0.0232, 0.0491, 0.6612], ["O", "4f", 0.228, 0.0959, 0.9599], ["O", "4f", 0.4732, 0.5787, 0.7129]], "relaxed_in": "r²SCAN+rVV10", "starting_structure": "a calculated one from the Materials Project"}, "ground_state": {"method": "r²SCAN+rVV10", "program": "our DFT code", "energy_above_hull_meV_per_atom": 0, "band_gap_eV": 3.91, "magnetic_order_without_4f_moments": "none"}, "notes_on_the_results": {"on_the_method": {"known_error": "In our tests on crystals other than halides to which it gave 4 to 6 eV, HSE06 missed 14 measured band gaps by 0.4 eV on average, nearly always too narrow, and 28 edges of absorption by as much, either way."}}, "run_times": {"this_property": ["Our DFT code, HSE06 single point with band energies (38 atoms, 18 k-points, bands at 8 k-points): 4.3 min on 16 vCPUs (AMD EPYC)."]}}